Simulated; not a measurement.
{"formula": "TaO(PO4)", "space_group": "Pnma", "property": "core-level shift in X-ray photoemission", "of": {"line": "P 2p", "reference": "CoP, in space group 62"}, "method": {"name": "r²SCAN without spin–orbit coupling, with a core electron taken out of one atom in a supercell of 56 atoms, and the valence electrons relaxed (ΔSCF). Our own script subtracts the reference crystal's result", "program": "VASP 6.6.1, with our DFT code and pydefect 0.10.1 for a charged supercell's images", "known_error": "In our tests on 16 lines of oxides with a gap, 11 shifts were 0.4 to 1.5 eV above the measured ones, by 1.1 on average, and the others, which were Ti's and those of the narrow-gap Bi₂O₂Se, were up to 0.8 below them."}, "notes": ["The hole leaves the supercell charged. The screening part includes a correction of +0.62 eV for its periodic images, with the electrons' permittivity of 3.3 to 3.6 that our DFT code gives in r²SCAN.", "Where P is bonded to oxygen or fluorine, as here, its line is less sure than usual. In our tests on oxides, a second code's shifts differed from VASP's by 0.3 to 0.5 eV.", "Counted from the valence band's top, as the known error's measurements of such crystals are too, a shift tells as much of that top as of the atom's charge. Counted from the Fermi level, as most spectra are, the line would lie higher by up to that top's real distance from the conduction band. The top is r²SCAN's, whose error differs between kinds of state, so a small shift between two crystals with unlike tops may be the functional's.", "A positive shift is a higher binding energy than the reference's. The initial-state part is from the level's depth in the ground state, and the screening part is positive where the hole is screened less well than in the reference. Satellites, vibrations and surfaces are left out.", "The level's depth is from the crystal's own cell, and the screening part from two runs of the supercell with the same settings, with the hole and without. There the hole's atom is a species of its own, and the others may have softer PAW files.", "The reference was calculated at its measured structure.", "The remaining notes are on the crystal's structure and ground state.", "In a wide-gap oxide of Ti, V, Nb, Ta, Mo or W, the gap in r²SCAN is typically 0 to 15% below the measured edge of absorption, by our tests."], "values": {"binding_energy_from_the_valence_band_top_eV": 131.34, "binding_energy_shift_eV": 1.84, "initial_state_part_eV": -0.73, "screening_part_eV": 2.57, "counted_from": "the valence band's top", "reference_counted_from": "the Fermi level"}, "structure": {"cell": {"a": 11.329, "b": 5.366, "c": 6.721}, "sites": [["Ta", "4c", 0.0625, 0.25, 0.1684], ["P", "4c", 0.346, 0.25, 0.9724], ["O", "4a", 0, 0, 0], ["O", "4c", 0.215, 0.25, 0.0295], ["O", "4c", 0.4186, 0.25, 0.1647], ["O", "8d", 0.1278, 0.5155, 0.3533]], "relaxed_in": "r²SCAN", "starting_structure": "a calculated one from the Materials Project"}, "ground_state": {"method": "r²SCAN", "program": "our DFT code", "energy_above_hull_meV_per_atom": 0, "magnetic_order": "none"}, "notes_on_the_results": {"notes": ["The remaining notes are on the crystal's structure and ground state.", "The crystal's relaxation began in space group P2_1/m with 28 atoms in the primitive cell, and ended within 0.03 Å of the higher symmetry of space group Pnma."]}, "run_times": {"this_property": ["Our DFT code, r²SCAN DFPT permittivity and Born charges with their ground state (28 atoms, 24 k-points, 192-point k-mesh for the field's response in a reduced basis): 5.1 min on 16 vCPUs (AMD EPYC).", "pydefect, image-charge correction: 2 s on 4 vCPUs (Intel Xeon).", "Its runs, timed or not, include those on its reference."]}}